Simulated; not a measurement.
{"formula": "BiSbS3", "space_group": "Pnma", "property": "Seebeck coefficient against doping and temperature", "of": {"carriers": "electrons"}, "method": {"name": "Boltzmann equation at a constant relaxation time, on HSE06's bands with spin–orbit coupling, as our own script fitted them to its levels and r²SCAN's", "program": "The DFT code and BoltzTraP2 26.3.1", "known_error": "In our only tests with gaps over 1 eV in r²SCAN, on three oxides and TiCoSb, whose gaps reach 2.2 eV, it fell short of all 14 measured coefficients, typically by a third. Our checks add no k-points between the lines that a note describes, so a value can occasionally be off by several times what they show, above all where many bands cross near an edge, as in a supercell."}, "notes": ["Each mass is that of one parabolic band with as many electrons and the same conductivity or Seebeck coefficient.", "The values without an axis are for grains of all orientations side by side.", "While one sign of carrier conducts, the coefficient depends on how the relaxation time changes with energy, and not on its length. The second set of values has scattering in proportion to the density of states, which in doped crystals missed measurements by more, nearly always falling short, and sometimes had the wrong sign.", "The highest power factor is sought among the dopings of 10¹⁷ to 10²¹ per cm³ that give the coefficient the carriers' own sign, and leave the Fermi level within 0.5 eV of the gap.", "Doping only moves the Fermi level in the static crystal's bands, which is crude at 10²¹ per cm³. Phonon drag and polarons are left out, and whether the crystal can be so doped or so heated isn't calculated.", "The remaining notes are on the crystal's structure and ground state.", "Without spin–orbit coupling, the gap in r²SCAN+rVV10 of a compound of Pb, Bi or Po can be far wider than the real one, as it is in PbTe and Bi₂Te₃.", "With spin–orbit coupling a gap in r²SCAN+rVV10 is usually too narrow, so it needn't be nearer the real one than the gap without."], "structure": {"cell": {"a": 10.571, "b": 3.935, "c": 12.783}, "sites": [["Bi", "4c", 0.1668, 0.25, 0.0334], ["Sb", "4c", 0.0325, 0.25, 0.6404], ["S", "4c", 0.1383, 0.25, 0.4653], ["S", "4c", 0.3216, 0.25, 0.2059], ["S", "4c", 0.4641, 0.25, 0.6245]], "relaxed_in": "r²SCAN+rVV10", "starting_structure": "a calculated one from the Alexandria database"}, "values": {"net_doping_per_cm3": [1e+18, 1e+19, 1e+20, 1e+21], "seebeck_coefficient_microvolt_per_K": {"300 K": [-465, -272, -114, -8], "600 K": [-559, -362, -174, -27], "900 K": [-604, -407, -213, -52]}, "seebeck_coefficient_with_scattering_by_density_of_states_microvolt_per_K": {"300 K": [-401, -210, -80, 14], "600 K": [-504, -308, -130, 14], "900 K": [-554, -356, -165, -4]}, "seebeck_coefficient_by_axis_microvolt_per_K": {"a": {"300 K": [-455, -263, -116, 15], "600 K": [-557, -360, -175, 0], "900 K": [-599, -402, -208, -25]}, "b": {"300 K": [-474, -282, -118, -18], "600 K": [-565, -368, -178, -37], "900 K": [-610, -413, -219, -60]}, "c": {"300 K": [-451, -258, -89, -12], "600 K": [-533, -335, -147, -42], "900 K": [-580, -386, -195, -76]}}, "conductivity_over_relaxation_time_1e18_per_ohm_m_s": {"300 K": [0.056, 0.55, 4.8, 24], "600 K": [0.047, 0.47, 4.3, 22], "900 K": [0.04, 0.39, 3.7, 21]}, "conductivity_over_relaxation_time_by_axis_1e18_per_ohm_m_s": {"a": {"300 K": [0.057, 0.54, 4.4, 21], "600 K": [0.045, 0.45, 4.2, 19], "900 K": [0.038, 0.38, 3.5, 17]}, "b": {"300 K": [0.09, 0.89, 8.3, 45], "600 K": [0.08, 0.8, 7.6, 43], "900 K": [0.07, 0.69, 6.6, 40]}, "c": {"300 K": [0.021, 0.21, 1.6, 5.0], "600 K": [0.015, 0.15, 1.2, 4.9], "900 K": [0.011, 0.11, 0.99, 5.0]}}, "undoped_seebeck_coefficient_microvolt_per_K": {"900 K": -439}, "undoped_seebeck_coefficient_with_scattering_by_density_of_states_microvolt_per_K": {"900 K": -751}, "undoped_seebeck_coefficient_by_axis_microvolt_per_K": {"a": {"900 K": -443}, "b": {"900 K": -538}, "c": {"900 K": null}}, "undoped_conductivity_over_relaxation_time_1e18_per_ohm_m_s": {"900 K": 0.0023}, "undoped_conductivity_over_relaxation_time_by_axis_1e18_per_ohm_m_s": {"a": {"900 K": 0.0022}, "b": {"900 K": 0.0038}, "c": {"900 K": 0.00091}}, "undoped_carriers_of_each_sign_per_cm3": {"900 K": 4.5e+16}, "fermi_level_above_the_conduction_band_bottom_eV": {"300 K": [-0.07, -0.01, 0.08, 0.33], "600 K": [-0.21, -0.09, 0.05, 0.33], "900 K": [-0.37, -0.19, 0.0, 0.31]}, "conductivity_mass_in_electron_masses": {"300 K": [0.5, 0.52, 0.59, 1.2], "600 K": [0.6, 0.61, 0.65, 1.3], "900 K": [0.71, 0.72, 0.76, 1.4]}, "seebeck_mass_in_electron_masses": {"300 K": [0.8, 0.82, 0.91, null], "600 K": [0.83, 0.83, 0.82, 0.45], "900 K": [0.79, 0.79, 0.77, 0.58]}, "highest_power_factor_over_relaxation_time_1e10_W_per_m_K2_s": {"300 K": 6.2, "600 K": 13, "900 K": 17}, "doping_at_that_power_factor_per_cm3": {"300 K": 8e+19, "600 K": 1e+20, "900 K": 2e+20}, "seebeck_coefficient_at_that_power_factor_microvolt_per_K": {"300 K": -125, "600 K": -165, "900 K": -179}, "gap_of_these_bands_eV": 1.39}, "ground_state": {"method": "r²SCAN+rVV10", "program": "dft", "energy_above_hull_meV_per_atom": 25, "magnetic_order": "none"}, "notes_on_the_results": {"notes": ["The bands are r²SCAN's, corrected by a fit to HSE06's own levels at 36 k-points. Near the edges the fit misses a point that is left out of it by about 4 meV, on average.", "The bands have a gap of 1.39 eV, against a gap of 1.08 eV in r²SCAN with spin–orbit coupling.", "The sums count the calculated bands' states within 1.2 eV of the band edges, with BoltzTraP2's limit on the Fermi function's argument (fd._FD_XMAX) set to 60. For the second set, our script finds the mean squared velocity at each energy in bins of 0.005 meV, on up to eight randomly shifted k-meshes.", "BoltzTraP2 interpolated the bands from 782 k-points that symmetry leaves distinct, and misses further points near the edges by about 1 meV. The crystal's lattice planes lie up to 12.8 Å apart, so each k-point near a band edge was put on a line of 16 across the zone, at right angles to those planes. As a check, the sums were repeated with lines of half as many, and with a Fourier series that is smoother from one line to the next, each time with other random shifts. That changes the given tables of Seebeck coefficients and conductivities by 2% or less, with a coefficient's size taken as at least 86 μV/K and at most 500. Any that it changes by over 5%, or doesn't give, is null, as is an axis's coefficient wherever its conductivity is. So is any mass or power factor that rests on one, or itself changes by over 10%, or whose best doping isn't settled. A Seebeck mass is also null where the coefficient is under 10 μV/K in size.", "The undoped values hang on the gap, and the coefficient above all on the assumption that electrons and holes have the same relaxation time. At 900 K they hold only for a perfect crystal, since a real one's defects can outnumber so few carriers. At 300 and 600 K so few carriers cross the gap that they aren't given.", "The remaining notes are on the crystal's structure and ground state.", "Another structure of this formula, one from the Materials Project in space group Pnma too but with its atoms arranged differently, lies 23 meV per atom below the crystal."]}, "run_times": {"this_property": ["r²SCAN single point, 2 runs (20 atoms): 12 s (20 k-points) and 29 s (84 k-points) on 4 vCPUs (AMD EPYC).", "r²SCAN single point with band energies, 3 runs (20 atoms, 20 k-points): from 6 s (bands at 22 k-points) to 11 s (bands at 43 k-points) on 16 vCPUs (AMD EPYC), summing to 25 s.", "r²SCAN+SOC single point with band energies, 9 runs (20 atoms, 20 k-points): from 14 s (bands at 2 k-points) to 69 s (bands at 40 k-points) on 16 vCPUs (AMD EPYC), summing to 5.5 min.", "Gaussian-process model of a hybrid's correction to the bands, 3 runs: 1 to 3 s each on 4 vCPUs (AMD EPYC), summing to 6 s.", "HSE06+SOC single point with band energies, 4 runs (20 atoms, 10 k-points, light settings): from 1.7 min (bands at 6 k-points) to 2.3 min (bands at 9 k-points) on 32 vCPUs (AMD EPYC), summing to 8.3 min.", "r²SCAN+SOC single point with band energies, 8 runs (20 atoms, 20 k-points): from 81 s to 9.8 min (both of those: bands at 73 k-points) on 16 vCPUs (Intel Xeon), summing to 28 min.", "BoltzTraP2, band interpolation and Boltzmann transport, 3 runs (20 atoms, 15 bands): from 14 s to 22 s (both of those: 782 irreducible k-points) on 4 vCPUs (Intel Xeon), summing to 54 s.", "Together these used 13 vCPU-hours."]}}